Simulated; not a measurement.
{"material": "amorphous Sc₀.₉P₀.₁O₁.₆ on GaN", "family": "amorphous insulators on GaN and silicon carbide", "design": {"channel": "GaN", "host": "Sc", "guest": "P", "share": 0.1, "nitrogen": 0}, "what": "one cell of amorphous Sc₀.₉P₀.₁O₁.₆", "formula": "Sc36O64P4", "method": "Quenched from the melt with the learned potential PET-MAD, which also gave the vibrations, and relaxed with its cell in r²SCAN (our DFT code). The gap with vibrations is from one snapshot, so its difference from the gap at rest is noisy. A gap is at Γ. It passes over one filled level for every 20 anions, and up to as many empty ones that are spread over fewer than ten atoms. Our DFT code is version 0.2.0, and VASP is version 6.6.1, in our patched build r10. PET-MAD gives forces in two ways, as the gradient of its energy and by a quicker direct prediction, which needn't agree with it. This cell was quenched with the gradient, and the glasses in the method's own check against measurements with the direct forces. The optical permittivity is from r²SCAN in VASP.", "check_against_measurements": {"summary": "Barriers for holes were compared with 18 photoemission values from three groups, mostly of simple oxides on GaN. A change of insulator within one group's values was 0.63 eV off, against 1.03 eV for predicting no change, but among the metal oxides alone it was hardly better than predicting no change. Barriers for electrons failed the same check (1.6 eV off, no better than no change), and oxynitrides, the interface's own dipole and the other properties are unchecked.", "properties": {"barrier for holes": {"bar": "missed, with an error in a change of 0.63 eV, where 0.5 was allowed and predicting no change gives 1.03", "least_change_taken_as_resolved": "0.65 eV"}}, "failed": {"barrier for electrons": "an error in a change of 1.63 eV, against a bar of 0.50 and 1.60 for predicting no change"}}, "known_limit": "Against 12 measured cases on GaN and SiC, ten of this method's conduction edges were within about 0.8 eV, as often high as low. MgO's was about 3 eV too low, and that of an oxide of Al and Ti 1.5 eV too high. So a change in the barrier for electrons between insulators was no better than predicting none.", "caveats": ["By our own rule, a cell is partly crystallised if its cations' strongest Bragg peak is over half a perfect crystal's. Glassy ones have 0.15 to 0.4 of it, and some lie between.", "The hybrid's gaps of these glasses can miss those of real films by about 2 eV either way. Silica's is 9.9 eV against a measured 8.9 (Afanas'ev and Stesmans, 2000), and MgO's barriers on GaN are 2.3 eV for holes and 0.1 for electrons, against a measured 1.2 and 2.8 (Supardan and colleagues, 2019)."], "quench_ps": 13.8, "partly_crystallised": false, "density_g_cm3": 3.329, "optical_permittivity_zz": 3.748, "gap_ev": {"r2scan": 4.318, "hse06": 5.518, "dielectric_dependent_pbe0": 6.445, "dielectric_dependent_pbe0_with_vibrations": 6.199}, "cations": {"P": {"anions_around": 4.0, "median_bond_angstrom": 1.537}, "Sc": {"anions_around": 5.639, "median_bond_angstrom": 2.094}}, "largest_force_left_ev_angstrom": 0.039, "structure_from_learned_potential": {"lattice_angstrom": [[11.133, 0.0, 0.0], [0.0, 11.133, 0.0], [0.0, 0.0, 11.133]], "sites_fractional": [["P", 0.1931, 0.6532, 0.6649], ["Sc", 0.0171, 0.383, 0.2741], ["O", 0.4758, 0.0773, 0.4549], ["Sc", 0.1023, 0.8975, 0.0485], ["O", 0.3571, 0.6864, 0.9009], ["O", 0.0852, 0.9576, 0.6052], ["O", 0.1133, 0.5301, 0.2442], ["Sc", 0.3601, 0.9369, 0.361], ["O", 0.8529, 0.1226, 0.5777], ["Sc", 0.6929, 0.5826, 0.4689], ["P", 0.5026, 0.9946, 0.5647], ["O", 0.811, 0.2063, 0.8956], ["Sc", 0.2585, 0.4486, 0.1548], ["Sc", 0.7531, 0.1652, 0.7276], ["P", 0.1237, 0.192, 0.8075], ["Sc", 0.7605, 0.5308, 0.1825], ["O", 0.6688, 0.3832, 0.1494], ["O", 0.9435, 0.4992, 0.7802], ["O", 0.1705, 0.3016, 0.2163], ["O", 0.6407, 0.9897, 0.5844], ["O", 0.431, 0.0307, 0.6768], ["Sc", 0.4817, 0.216, 0.3247], ["Sc", 0.7027, 0.0909, 0.9849], ["O", 0.8535, 0.3283, 0.6602], ["Sc", 0.7678, 0.2456, 0.2074], ["O", 0.5952, 0.2347, 0.6914], ["O", 0.7204, 0.8885, 0.3323], ["Sc", 0.4763, 0.0213, 0.1073], ["Sc", 0.1717, 0.6976, 0.2555], ["O", 0.0692, 0.291, 0.8928], ["O", 0.7265, 0.1934, 0.3744], ["O", 0.2546, 0.164, 0.8377], ["O", 0.8577, 0.5378, 0.5798], ["O", 0.8099, 0.7231, 0.1619], ["Sc", 0.6341, 0.7945, 0.2066], ["O", 0.841, 0.4347, 0.3178], ["Sc", 0.4723, 0.5038, 0.3268], ["Sc", 0.8225, 0.3142, 0.4731], ["O", 0.2448, 0.8059, 0.3794], ["O", 0.5053, 0.5594, 0.7336], ["O", 0.5876, 0.166, 0.1759], ["O", 0.0884, 0.7172, 0.7362], ["Sc", 0.1811, 0.1314, 0.2416], ["Sc", 0.5985, 0.8458, 0.9274], ["O", 0.0581, 0.8429, 0.2219], ["O", 0.641, 0.9392, 0.0773], ["O", 0.221, 0.5474, 0.7472], ["Sc", 0.3953, 0.7278, 0.078], ["O", 0.3526, 0.5995, 0.2236], ["O", 0.4529, 0.3492, 0.4344], ["O", 0.518, 0.1597, 0.9555], ["O", 0.9567, 0.8632, 0.9524], ["O", 0.1046, 0.2172, 0.674], ["Sc", 0.952, 0.4429, 0.9562], ["O", 0.4559, 0.8611, 0.2189], ["Sc", 0.8661, 0.7117, 0.9861], ["Sc", 0.5289, 0.3158, 0.0653], ["O", 0.2461, 0.4906, 0.985], ["O", 0.8896, 0.8299, 0.6805], ["O", 0.5742, 0.7012, 0.0442], ["Sc", 0.0339, 0.9048, 0.7737], ["O", 0.6325, 0.6073, 0.2912], ["O", 0.302, 0.7389, 0.6576], ["Sc", 0.0331, 0.1257, 0.5318], ["O", 0.9391, 0.9916, 0.3925], ["O", 0.0402, 0.0822, 0.8433], ["O", 0.7905, 0.5331, 0.996], ["O", 0.2127, 0.7457, 0.0843], ["O", 0.6729, 0.7202, 0.5807], ["Sc", 0.4921, 0.6997, 0.6193], ["Sc", 0.7168, 0.845, 0.7039], ["Sc", 0.8918, 0.838, 0.2887], ["Sc", 0.3735, 0.487, 0.8391], ["O", 0.1362, 0.6244, 0.545], ["O", 0.5126, 0.4505, 0.952], ["O", 0.4194, 0.3591, 0.2007], ["O", 0.7014, 0.9925, 0.8318], ["O", 0.7202, 0.4781, 0.7548], ["O", 0.961, 0.7473, 0.4255], ["O", 0.4235, 0.9037, 0.9765], ["O", 0.3602, 0.0895, 0.2352], ["O", 0.9938, 0.2639, 0.4116], ["Sc", 0.5219, 0.3968, 0.6065], ["Sc", 0.6353, 0.5682, 0.8887], ["P", 0.8423, 0.4601, 0.6979], ["Sc", 0.4401, 0.1874, 0.7847], ["O", 0.5272, 0.8193, 0.7587], ["O", 0.9341, 0.3317, 0.1102], ["O", 0.0994, 0.0714, 0.0959], ["O", 0.3914, 0.3459, 0.7301], ["O", 0.1876, 0.0467, 0.4001], ["O", 0.7303, 0.7338, 0.861], ["Sc", 0.7701, 0.0309, 0.4398], ["Sc", 0.1744, 0.6507, 0.924], ["O", 0.5021, 0.5739, 0.4898], ["O", 0.1835, 0.8688, 0.8787], ["Sc", 0.965, 0.1694, 0.0084], ["Sc", 0.3506, 0.8509, 0.8167], ["Sc", 0.9588, 0.6906, 0.5912], ["Sc", 0.0955, 0.8937, 0.4384], ["O", 0.6753, 0.413, 0.5073], ["O", 0.4565, 0.8726, 0.5157], ["O", 0.8312, 0.1083, 0.1127], ["O", 0.0138, 0.6043, 0.9908]]}, "structure_after_r2scan": {"lattice_angstrom": [[11.36, 0.178, 0.08], [0.178, 11.071, 0.149], [0.08, 0.149, 10.976]], "sites_fractional": [["P", 0.2002, 0.6592, 0.6651], ["Sc", 0.0143, 0.3838, 0.2682], ["O", 0.471, 0.0787, 0.4554], ["Sc", 0.1003, 0.8962, 0.0503], ["O", 0.359, 0.6888, 0.9044], ["O", 0.0758, 0.9557, 0.6028], ["O", 0.1139, 0.5291, 0.2488], ["Sc", 0.3584, 0.9364, 0.3631], ["O", 0.8484, 0.1222, 0.5743], ["Sc", 0.6907, 0.5859, 0.4697], ["P", 0.5018, 0.9936, 0.5653], ["O", 0.8077, 0.203, 0.895], ["Sc", 0.2603, 0.4471, 0.1621], ["Sc", 0.751, 0.163, 0.7284], ["P", 0.1227, 0.1899, 0.8014], ["Sc", 0.7533, 0.5318, 0.1771], ["O", 0.6661, 0.3837, 0.1466], ["O", 0.9448, 0.5068, 0.7659], ["O", 0.1677, 0.3022, 0.2116], ["O", 0.6368, 0.9874, 0.5818], ["O", 0.431, 0.0294, 0.6794], ["Sc", 0.4858, 0.2164, 0.325], ["Sc", 0.7025, 0.089, 0.9901], ["O", 0.8585, 0.3275, 0.6591], ["Sc", 0.7717, 0.2492, 0.205], ["O", 0.5933, 0.2324, 0.6925], ["O", 0.7203, 0.8847, 0.3351], ["Sc", 0.4747, 0.0241, 0.1072], ["Sc", 0.1753, 0.6937, 0.2622], ["O", 0.066, 0.29, 0.8851], ["O", 0.722, 0.1955, 0.373], ["O", 0.2512, 0.1602, 0.8319], ["O", 0.8555, 0.5379, 0.5684], ["O", 0.8088, 0.721, 0.1614], ["Sc", 0.6334, 0.795, 0.2106], ["O", 0.836, 0.4296, 0.3081], ["Sc", 0.4755, 0.5057, 0.33], ["Sc", 0.8188, 0.3103, 0.4715], ["O", 0.2435, 0.8114, 0.3774], ["O", 0.5122, 0.5589, 0.7371], ["O", 0.5891, 0.1637, 0.1744], ["O", 0.0938, 0.7177, 0.7387], ["Sc", 0.1824, 0.1311, 0.2352], ["Sc", 0.5968, 0.8485, 0.9276], ["O", 0.0553, 0.8369, 0.2252], ["O", 0.6375, 0.9379, 0.0791], ["O", 0.2318, 0.5508, 0.7472], ["Sc", 0.3968, 0.7293, 0.0826], ["O", 0.3505, 0.5994, 0.2295], ["O", 0.4635, 0.3499, 0.4374], ["O", 0.5141, 0.1599, 0.957], ["O", 0.9574, 0.8642, 0.9547], ["O", 0.1052, 0.2165, 0.6657], ["Sc", 0.9547, 0.4447, 0.949], ["O", 0.4565, 0.8605, 0.2234], ["Sc", 0.8679, 0.7126, 0.9837], ["Sc", 0.5293, 0.3164, 0.0657], ["O", 0.2527, 0.4915, 0.9898], ["O", 0.89, 0.8199, 0.6862], ["O", 0.5737, 0.7007, 0.0469], ["Sc", 0.0317, 0.9015, 0.7739], ["O", 0.6293, 0.6089, 0.2913], ["O", 0.3032, 0.7464, 0.6583], ["Sc", 0.0321, 0.1254, 0.528], ["O", 0.9326, 0.9883, 0.3863], ["O", 0.0411, 0.0813, 0.8399], ["O", 0.7956, 0.5339, 0.9922], ["O", 0.2143, 0.7454, 0.0878], ["O", 0.6695, 0.7199, 0.5839], ["Sc", 0.4932, 0.7021, 0.6225], ["Sc", 0.7185, 0.8422, 0.703], ["Sc", 0.8898, 0.8322, 0.2901], ["Sc", 0.3802, 0.4929, 0.8456], ["O", 0.1459, 0.6318, 0.5443], ["O", 0.5173, 0.4585, 0.9578], ["O", 0.4204, 0.3576, 0.2045], ["O", 0.7003, 0.9937, 0.8312], ["O", 0.7271, 0.4794, 0.7549], ["O", 0.9607, 0.7457, 0.4331], ["O", 0.4217, 0.9066, 0.9783], ["O", 0.36, 0.0907, 0.2367], ["O", 0.9875, 0.2635, 0.4061], ["Sc", 0.5246, 0.3979, 0.6097], ["Sc", 0.638, 0.5706, 0.8872], ["P", 0.8441, 0.4606, 0.6907], ["Sc", 0.4387, 0.186, 0.7864], ["O", 0.5268, 0.8185, 0.7624], ["O", 0.9341, 0.3279, 0.1037], ["O", 0.0971, 0.07, 0.0949], ["O", 0.3959, 0.3501, 0.738], ["O", 0.1745, 0.0502, 0.3986], ["O", 0.7298, 0.7363, 0.8637], ["Sc", 0.7687, 0.0298, 0.4373], ["Sc", 0.1785, 0.6537, 0.9281], ["O", 0.5023, 0.5763, 0.4927], ["O", 0.1825, 0.8664, 0.8785], ["Sc", 0.9614, 0.1663, 0.0043], ["Sc", 0.3501, 0.8563, 0.8191], ["Sc", 0.965, 0.6797, 0.5997], ["Sc", 0.0887, 0.8921, 0.4335], ["O", 0.6775, 0.4151, 0.5116], ["O", 0.4577, 0.8729, 0.5176], ["O", 0.831, 0.1051, 0.1139], ["O", 0.0165, 0.6021, 0.9842]]}, "run_times": ["r²SCAN and HSE06 on the channel's crystal in our DFT code (4 atoms): 11 s on 16 vCPUs (Intel Xeon).", "melt and quench of the insulator on the channel with PET-MAD, 10 runs (286 atoms): 876 to 4,459 s each on 16 vCPUs (AMD EPYC, Intel Xeon).", "r²SCAN relaxation of the stack in our DFT code, 10 runs (376 atoms): 408 to 824 s each on 16 vCPUs (AMD EPYC, Intel Xeon).", "melt, quench and vibrations of the glass with PET-MAD, on its energy's gradient, 6 runs (104 atoms): 3,085 to 3,233 s each on 4 vCPUs (AMD EPYC).", "r²SCAN relaxation of the glass in our DFT code, 6 runs (104 atoms): 100 to 239 s each on 16 vCPUs (AMD EPYC).", "levels of the glass in our DFT code, once with HSE06 and twice with dielectric-dependent PBE0, 6 runs (104 atoms): 228 to 340 s each on 16 vCPUs (AMD EPYC, Intel Xeon)."]}